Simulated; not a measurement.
{"subject": "Diffusion of Sb in place of Si, with one Si vacancy, along the coincidence interface of C54 TiSi2(001) with Ti-terminated TiN(111)", "series": ["Vacancies, alone or with a guest, diffusing along the coincidence interface of C54 TiSi2(001) with Ti-terminated TiN(111), in which the moving element changes", "Diffusion of Sb in place of Si, with one Si vacancy, along interfaces of TiSi2 (C54), in which the liner or cap changes"], "method": "Plane-wave PAW r²SCAN, at a cutoff of 510 eV, with no spin–orbit coupling, zero-point energy, tunnelling or entropy. The periodic cell has 259 sites and one defect, 12.6 Å from its images. Its size is fixed, as are the atoms at its second interface, 13.0 Å away through the TiSi2 and 9.7 Å on the other side. The perfect crystal's cell has 96 sites, and meshes that are about as dense. A learned potential proposed the defect's forms and the hops between them, some of several atoms at once, from 4.5 Å into the TiSi2, where heights are negative, to 1.0 Å beyond the interface. The guest wasn't tried on the sites of the TiN or inside that, where it may lie lower. An optimiser of ours then relaxed on r²SCAN's forces the forms that might be lowest, and the forms and saddles of the lowest routes, aiming at 0.03 eV/Å, on 4 k-points and with a Gaussian smearing of 0.25 eV. Those runs had no spin. It passed by those of the host's hops that the potential, corrected by the case's DFT results, put about 0.3 eV or more under their route's top. Hops in which atoms pass from site to site in a ring round the cell, or that take an antisite about half its width from the rest of the defect, were left out. Each relaxed hop was traced from end to end, in steps that move no atom by more than about 1 Å, so a short one may have no points but its ends and its top. No frequencies were calculated. Each energy is a single point on 19 k-points, with a search for lower electronic states, extrapolated from a smearing of 0.15 eV. There the program solves a few k-points and interpolates to the rest, and the search's trials take a coarser mesh. The other methods are such single points on r²SCAN's deciding structures, on 19 k-points, scaled to their own volume of TiSi2: PBEsol (480 eV, lengths × 0.996) and RPBE (480 eV, lengths × 1.0114). Lengths, charges and moments are r²SCAN's. A route is a chain of hops that carries Sb on without end, at least partly along the named direction, and its migration barrier is its highest point over that defect's lowest form. A guest and its vacancy or extra atom travel together, within about half the cell's width, so routes on which they part are left out. Of the host's atoms only Si was sent from site to site, so forms and routes with antisites weren't sought, though any that turned up count. They could raise or lower the barrier. Each migration barrier counts from the lowest state in its own cell, so where the interface binds the mover it can have a higher one than the crystal and still carry more.", "known_errors": "In random cases without a gap, a second search, twice as hard and on another potential, changed the easiest direction's value by 0.03 eV on average (2% of the mean value), and by over 0.1 eV in 4 of 32, and the other direction's by 0.02 eV on average (1% of the mean value), and by over 0.1 eV in 3 of 32. In tests, mostly of metals' grain boundaries, a new search in a cell of about twice the area changed the easiest direction's value by 0.15 eV on average (8% of the mean value), and by over 0.1 eV in 7 of 12, and the other direction's by 0.13 eV on average (6% of the mean value), and by over 0.1 eV in 3 of 11. One ordered boundary or interface at 0 K isn't a real one, which is more disordered and has many routes. ", "lab_check": "This sort missed its lab check, of activation energies along wires' interfaces. Differences between liners or caps were off by 0.39 eV, or 128% of their measured size. Real liners and caps are often amorphous, and ours are crystals.", "clean_interface": {"method": "r²SCAN", "surface_cells_of_wire_and_partner": [7, 19], "angle_between_their_shortest_lattice_vectors_deg": 4.2, "wire_strain_percent": 0, "partner_principal_strains_percent": [-3.1, -3.6], "wire_thickness_A": 13.0, "partner_thickness_A": 9.7, "wire_atoms_in_a_full_layer": 21, "wire_atoms_added_at_the_interface": 0, "wires_outer_layers": [{"atoms": 21, "spacing_from_the_partners_first_layer_A": 2.31}], "pairs_across_the_interface": {"Si-N": {"shortest_A": 3.43}, "Si-Ti": {"shortest_A": 2.47, "within_3.25_A": {"pairs_per_nm2": 26.2, "mean_A": 2.76}}, "Ti-N": {"shortest_A": 3.65}, "Ti-Ti": {"shortest_A": 2.58, "within_3.84_A": {"pairs_per_nm2": 21.8, "mean_A": 3.21}}}, "work_of_separation_J_m2": 3.96, "work_of_parting_one_layer_within_the_wire_J_m2": 2.94, "doubts": ["Some of these results are doubtful; see the notes after them."], "found_by": "learned potentials' searches over translations and the number of the wire's formula units, with the lowest forms relaxed in r²SCAN. The orientation and termination were chosen, and the interface was kept sharp.", "notes_on_the_results": {"doubts": ["It has an electronic state 0.27 eV a cell below the one in which it was relaxed."]}}, "doubts": ["Some of these results are doubtful; see the notes after them."], "in_the_perfect_crystal": [{"defect": "Sb in place of Si, with one Si vacancy", "searched": {"PET-MAD": {"starts": 48, "forms": 22, "paths": 80}, "r²SCAN": {"forms": 7, "paths": 5, "further_tops_looked_at": 2}}, "forms": [{"form": "A", "Sb": {"neighbours_A": {"Ti": [2.61, 2.7, 2.7, 2.85, 2.88], "Si": [2.74, 2.77, 2.8, 2.99, 3.08, 3.08, 3.27, 3.38]}, "next_atom_beyond_those_A": 4.06, "Voronoi_volume_A3": 17.2, "from_the_nearest_Si_site_A": 0.21, "Bader_charge_e": -0.59}, "emptiest_Si_site_before_it_was_emptied": {"neighbours_A": {"Si": [2.52, 2.52, 2.67, 2.79, 2.79, 3.19, 3.19, 3.19, 3.19], "Ti": [2.55, 2.55, 2.74, 2.74, 2.78]}, "next_atom_beyond_those_A": 4.18, "Voronoi_volume_A3": 13.9}, "nearest_atom_to_that_site_now_A": 2.31, "Sb_to_that_A": 2.31, "over_the_lowest_form_eV": {"r²SCAN": 0.0}}, {"form": "B", "Sb": {"neighbours_A": {"Ti": [2.6, 2.65, 2.75, 2.77, 2.91], "Si": [2.63, 2.75, 2.87, 2.96, 3.1, 3.23, 3.25, 3.3]}, "next_atom_beyond_those_A": 4.07, "Voronoi_volume_A3": 16.7, "from_the_nearest_Si_site_A": 0.18, "Bader_charge_e": -0.67}, "emptiest_Si_site_before_it_was_emptied": {"neighbours_A": {"Si": [2.52, 2.52, 2.67, 2.79, 2.79, 3.19, 3.19, 3.19, 3.19], "Ti": [2.55, 2.55, 2.74, 2.74, 2.78]}, "next_atom_beyond_those_A": 4.18, "Voronoi_volume_A3": 13.9}, "nearest_atom_to_that_site_now_A": 2.54, "Sb_to_that_A": 2.61, "over_the_lowest_form_eV": {"r²SCAN": 0.13}}, {"form": "C", "Sb": {"neighbours_A": {"Ti": [2.63, 2.63, 2.76, 2.77, 2.84], "Si": [2.68, 2.68, 2.82, 2.9, 2.91, 3.19, 3.21, 3.22, 3.23]}, "next_atom_beyond_those_A": 4.17, "Voronoi_volume_A3": 15.4, "from_the_nearest_Si_site_A": 0.03, "Bader_charge_e": -0.58}, "emptiest_Si_site_before_it_was_emptied": {"neighbours_A": {"Si": [2.52, 2.52, 2.67, 2.79, 2.79, 3.19, 3.19, 3.19, 3.19], "Ti": [2.55, 2.55, 2.74, 2.74, 2.78]}, "next_atom_beyond_those_A": 4.18, "Voronoi_volume_A3": 13.9}, "nearest_atom_to_that_site_now_A": 2.52, "Sb_to_that_A": 4.73, "over_the_lowest_form_eV": {"r²SCAN": 0.44}}, {"form": "D", "Sb": {"neighbours_A": {"Ti": [2.62, 2.62, 2.77, 2.77, 2.82], "Si": [2.69, 2.69, 2.79, 2.89, 2.89, 3.21, 3.21, 3.22, 3.22]}, "next_atom_beyond_those_A": 4.19, "Voronoi_volume_A3": 15.3, "from_the_nearest_Si_site_A": 0.01, "Bader_charge_e": -0.6}, "emptiest_Si_site_before_it_was_emptied": {"neighbours_A": {"Si": [2.52, 2.52, 2.67, 2.79, 2.79, 3.19, 3.19, 3.19, 3.19], "Ti": [2.55, 2.55, 2.74, 2.74, 2.78]}, "next_atom_beyond_those_A": 4.18, "Voronoi_volume_A3": 13.9}, "nearest_atom_to_that_site_now_A": 2.52, "Sb_to_that_A": 5.47, "over_the_lowest_form_eV": {"r²SCAN": 0.49}}], "main_hops": [{"hop": 1, "between_forms": ["B", "B"], "atoms_that_move_A": [["Sb", 2.43]], "Sb_at_the_top": {"neighbours_A": {"Si": [2.53, 2.53], "Ti": [2.61, 2.61, 2.61, 2.97, 2.97]}, "next_atom_beyond_those_A": 3.61, "Voronoi_volume_A3": 18.7, "Bader_charge_e": -0.83}, "top_over_its_two_ends_eV": {"r²SCAN": [0.59, 0.59]}, "top_over_the_lowest_form_eV": {"r²SCAN": 0.73}}, {"hop": 2, "between_forms": ["D", "C"], "atoms_that_move_A": [["Si", 2.64]], "Si_at_the_top": {"neighbours_A": {"Si": [2.31, 2.34], "Ti": [2.49, 2.5, 2.53, 2.82, 2.98]}, "next_atom_beyond_those_A": 3.54, "Voronoi_volume_A3": 16.7, "Bader_charge_e": -0.71}, "top_over_its_two_ends_eV": {"r²SCAN": [0.41, 0.45]}, "top_over_the_lowest_form_eV": {"r²SCAN": 0.89}}], "lowest_route_in_any_direction": {"hops_in_a_repeat": 10, "repeat_A": 4.75, "highest_hop": 2, "migration_barrier_eV": {"r²SCAN": 0.89, "PBEsol": 1.01, "RPBE": 0.9}}}], "at_the_interface": [{"defect": "Sb in place of Si, with one Si vacancy", "searched": {"PET-MAD": {"starts": 292, "forms": 342, "paths": 425}, "r²SCAN": {"forms": 46, "paths": 33, "further_tops_looked_at": 18}}, "forms": [{"form": "A", "Sb": {"height_A": -1.0, "neighbours_A": {"Ti": [2.68, 2.71, 2.75, 2.97, 2.98, 3.02, 3.07], "Si": [2.79, 2.89, 3.21]}, "next_atom_beyond_those_A": 3.39, "Voronoi_volume_A3": 18.7, "from_the_nearest_Si_site_A": 1.25, "moment_muB": 0.0}, "emptiest_Si_site_before_it_was_emptied": {"height_A": -3.28, "neighbours_A": {"Si": [2.52, 2.54, 2.65, 2.8, 2.84], "Ti": [2.54, 2.57, 2.7, 2.74, 2.8]}, "next_atom_beyond_those_A": 3.21, "Voronoi_volume_A3": 14.1}, "nearest_atom_to_that_site_now_A": 1.4, "Sb_to_that_A": 3.4, "host_atoms_well_off_their_sites": 5, "over_the_lowest_form_eV": {"r²SCAN": 0.0}}, {"form": "B", "Sb": {"height_A": -1.05, "neighbours_A": {"Ti": [2.58, 2.6, 2.71, 2.87, 2.87, 3.07, 3.14], "Si": [2.9, 3.01, 3.15]}, "next_atom_beyond_those_A": 3.32, "Voronoi_volume_A3": 18.4, "from_the_nearest_Si_site_A": 0.42, "moment_muB": 0.01}, "emptiest_Si_site_before_it_was_emptied": {"height_A": -1.17, "neighbours_A": {"Ti": [2.51, 2.55, 2.64, 2.86, 2.95, 2.97], "Si": [2.55, 2.65, 2.66, 2.89, 3.16]}, "next_atom_beyond_those_A": 3.3, "Voronoi_volume_A3": 14.9}, "nearest_atom_to_that_site_now_A": 2.27, "Sb_to_that_A": 2.27, "over_the_lowest_form_eV": {"r²SCAN": 0.66}}, {"form": "C", "Sb": {"height_A": -1.09, "neighbours_A": {"Ti": [2.58, 2.68, 2.75, 2.9, 2.91, 3.07], "Si": [2.73, 2.84, 2.92, 3.06, 3.26]}, "next_atom_beyond_those_A": 3.38, "Voronoi_volume_A3": 16.9, "from_the_nearest_Si_site_A": 0.1, "moment_muB": 0.01}, "emptiest_Si_site_before_it_was_emptied": {"height_A": -3.39, "neighbours_A": {"Ti": [2.49, 2.53, 2.7, 2.77, 2.8], "Si": [2.5, 2.68, 2.77, 2.77, 2.79, 3.14, 3.16, 3.16, 3.18]}, "next_atom_beyond_those_A": 4.15, "Voronoi_volume_A3": 14.1}, "nearest_atom_to_that_site_now_A": 2.42, "Sb_to_that_A": 4.45, "over_the_lowest_form_eV": {"r²SCAN": 1.3}}, {"form": "D", "Sb": {"height_A": -1.11, "neighbours_A": {"Ti": [2.58, 2.65, 2.76, 2.89, 2.92, 2.96], "Si": [2.81, 2.85, 2.89, 3.2]}, "next_atom_beyond_those_A": 3.27, "Voronoi_volume_A3": 17.1, "from_the_nearest_Si_site_A": 0.12, "moment_muB": 0.01}, "emptiest_Si_site_before_it_was_emptied": {"height_A": -3.31, "neighbours_A": {"Ti": [2.51, 2.55, 2.72, 2.73, 2.78], "Si": [2.53, 2.53, 2.64, 2.79, 2.8]}, "next_atom_beyond_those_A": 3.2, "Voronoi_volume_A3": 14.0}, "nearest_atom_to_that_site_now_A": 2.46, "Sb_to_that_A": 3.32, "over_the_lowest_form_eV": {"r²SCAN": 1.82}}, {"form": "E", "Sb": {"height_A": -1.27, "neighbours_A": {"Si": [2.57, 2.84, 3.18], "Ti": [2.71, 2.76, 2.83, 2.99, 3.11, 3.21, 3.23]}, "next_atom_beyond_those_A": 3.45, "Voronoi_volume_A3": 19.2, "from_the_nearest_Si_site_A": 1.43, "moment_muB": -0.0}, "emptiest_Si_site_before_it_was_emptied": {"height_A": -3.31, "neighbours_A": {"Ti": [2.51, 2.55, 2.72, 2.73, 2.78], "Si": [2.53, 2.53, 2.64, 2.79, 2.8]}, "next_atom_beyond_those_A": 3.2, "Voronoi_volume_A3": 14.0}, "nearest_atom_to_that_site_now_A": 2.47, "Sb_to_that_A": 2.59, "host_atoms_well_off_their_sites": 2, "over_the_lowest_form_eV": {"r²SCAN": 1.93}}], "main_hops": [{"hop": 1, "between_forms": ["D", "E"], "atoms_that_move_A": [["Sb", 1.48], ["Si", 1.07], ["Si", 0.99], ["Ti", 0.87]], "Sb_at_the_top": {"height_A": -1.1, "neighbours_A": {"Ti": [2.58, 2.69, 2.82, 2.89, 2.89, 3.02], "Si": [2.74, 2.84, 2.94]}, "next_atom_beyond_those_A": 3.3, "Voronoi_volume_A3": 17.8, "moment_muB": 0.01}, "top_over_its_two_ends_eV": {"r²SCAN": [0.07, -0.04]}, "top_over_the_lowest_form_eV": {"r²SCAN": 1.89}}, {"hop": 2, "between_forms": ["one that isn't listed", "one that isn't listed"], "atoms_that_move_A": [["Si", 3.31], ["Si", 1.09]], "Si_at_the_top": {"height_A": -1.74, "neighbours_A": {"Si": [2.36, 2.57], "Ti": [2.51, 2.63, 2.68, 2.91], "Sb": [2.92]}, "next_atom_beyond_those_A": 3.06, "Voronoi_volume_A3": 17.6, "moment_muB": 0.0}, "top_over_the_lowest_form_eV": {"r²SCAN": 2.15}}, {"hop": 3, "between_forms": ["C", "B"], "atoms_that_move_A": [["Si", 2.95]], "Si_at_the_top": {"height_A": -2.13, "neighbours_A": {"Si": [2.21, 2.24], "Ti": [2.47, 2.5, 2.72, 2.81]}, "next_atom_beyond_those_A": 3.32, "Voronoi_volume_A3": 17.0, "moment_muB": 0.01}, "top_over_its_two_ends_eV": {"r²SCAN": [0.91, 1.55]}, "top_over_the_lowest_form_eV": {"r²SCAN": 2.21}}, {"hop": 4, "between_forms": ["one that isn't listed", "one that isn't listed"], "atoms_that_move_A": [["Si", 2.85], ["Si", 1.74], ["Ti", 1.0], ["Si", 0.93], ["Si", 0.91], ["Si", 0.89]], "Si_at_the_top": {"height_A": -3.58, "neighbours_A": {"Si": [2.36, 2.67], "Ti": [2.52, 2.57, 2.63], "Sb": [2.65]}, "next_atom_beyond_those_A": 3.01, "Voronoi_volume_A3": 17.0, "moment_muB": -0.0}, "top_over_the_lowest_form_eV": {"r²SCAN": 2.23}}], "lowest_route_along_[110]": {"hops_in_a_repeat": 35, "repeat_A": {"[110]": 2.32, "the normal to [110]": 12.4}, "highest_hop": 4, "migration_barrier_eV": {"r²SCAN": 2.23, "PBEsol": 1.9, "RPBE": 1.96}}, "lowest_route_along_the_normal_to_[110]": {"hops_in_a_repeat": 35, "repeat_A": {"[110]": 2.32, "the normal to [110]": 12.4}, "highest_hop": 4, "migration_barrier_eV": {"r²SCAN": 2.23, "PBEsol": 1.9, "RPBE": 1.96}}}], "result": {"in the perfect crystal": {"migration_barrier_eV": {"r²SCAN": 0.89, "PBEsol": 1.01, "RPBE": 0.9}}, "along [110]": {"migration_barrier_eV": {"r²SCAN": 2.23, "PBEsol": 1.9, "RPBE": 1.96}}, "along the normal to [110]": {"migration_barrier_eV": {"r²SCAN": 2.23, "PBEsol": 1.9, "RPBE": 1.96}}, "segregation_energy_eV_negative_if_bound": {"r²SCAN": -1.79, "PBEsol": -1.3, "RPBE": -1.47}, "easiest_top_over_the_lowest_state_in_the_perfect_crystal_eV": {"r²SCAN": 0.44, "PBEsol": 0.61, "RPBE": 0.49}, "easiest_direction_less_the_perfect_crystal_eV": {"r²SCAN": 1.34, "PBEsol": 0.9, "RPBE": 1.05}, "agreement": "The methods agree on the sign. In r²SCAN, PBEsol and RPBE the migration barrier is higher along the interface. They span 0.44 eV, or 33% of the largest.", "with_the_segregation_energy_counted": {"about": "That difference plus the segregation energy is the change in the activation energy of the flux that this defect carries, while it's dilute and in equilibrium with the perfect crystal. A strongly bound one soon fills its sites, and then gains less. Another defect may carry more.", "easiest_direction_less_the_perfect_crystal_eV": {"r²SCAN": -0.45, "PBEsol": -0.4, "RPBE": -0.41}, "agreement": "The methods agree on the sign. In r²SCAN, PBEsol and RPBE that flux has a lower activation energy along the interface. They span 0.05 eV, or 11% of the largest."}, "log10_rates": {"about": "The common logarithm of (kT/h) exp(−E/kT), per second, with that migration barrier as E. The prefactor is assumed, and entropies and correlation are left out, so it may be off by a few powers of ten. It's for a defect that is already there.", "at_100_C": {"easiest direction": {"r²SCAN": -17.2, "PBEsol": -12.8, "RPBE": -13.6, "spread": 4.4}, "perfect crystal": {"r²SCAN": 0.9, "PBEsol": -0.8, "RPBE": 0.7, "spread": 1.7}}, "at_400_C": {"easiest direction": {"r²SCAN": -3.5, "PBEsol": -1.1, "RPBE": -1.5, "spread": 2.4}, "perfect crystal": {"r²SCAN": 6.5, "PBEsol": 5.6, "RPBE": 6.4, "spread": 0.9}}}}, "structures": {"of": "Sb in place of Si, with one Si vacancy, at the interface, relaxed in r²SCAN", "cell_A": [[11.873, 4.1324, 0.0], [2.3153, 12.3972, 0.0], [-0.4881, -0.3071, 22.7451]], "interface_at_z_A": 11.37, "symbols": "Ti Ti Ti Ti Ti Ti Ti N N N N N N N N N N N N N N N N N N N Ti Ti Ti Ti Ti Ti Ti Ti Ti Ti Ti Ti Ti Ti Ti Ti Ti Ti Ti Si Si Si Si Si Si Si Si Si Si Si Si Si Si Ti Ti Ti Ti Ti Ti Ti Ti Ti Ti Ti Ti Ti Ti Ti Ti Ti Ti Ti Ti Ti Ti Ti Ti Ti Ti Ti Ti Ti Ti Ti Ti Ti Ti Ti Ti Ti Ti Ti Ti Ti Ti Ti Ti Ti Ti Ti Ti Ti Ti Ti Ti Ti Ti N N N N N N N N N N N N N N N N N N N Ti Ti Ti Ti Ti Ti Ti Ti Ti Ti Ti Ti Ti Ti Ti Ti Ti Ti Ti N N N N N N N N N N N N N N N N N N N Ti Ti Ti Ti Ti Ti Ti Ti Ti Ti Ti Ti Ti Ti Ti Ti Ti Ti Ti Si Si Si Si Si Si Si Si Si Si Si Si Si Si Si Si Si Si Si Si Si Si Si Si Si Si Si Si Si Si Si Si Si Si Si Si Si Si Si Si Si Si Si Si Si Si Si Si Si Si Si Si Si Si Si Si Si Si Si Si Si Si Si Si Si Si Si Si Sb", "lowest_form_A": [[10.78, 3.99, 22.34], [1.28, 3.96, 22.32], [6.07, 3.89, 22.26], [3.9, 8.21, 22.34], [8.49, 8.15, 22.32], [6.21, 12.27, 22.3], [10.92, 12.4, 22.26], [5.99, 2.88, 18.67], [3.14, 3.07, 18.7], [6.67, 12.86, 18.7], [7.94, 10.29, 18.73], [1.49, 0.72, 18.71], [5.06, 10.46, 18.77], [6.32, 7.89, 18.76], [10.49, 5.06, 18.76], [2.17, 10.71, 18.74], [3.45, 8.09, 18.72], [4.68, 5.48, 18.72], [11.15, 15.07, 18.68], [12.44, 12.46, 18.71], [1.85, 5.72, 18.75], [9.55, 12.66, 18.68], [10.83, 10.04, 18.68], [12.1, 7.46, 18.77], [9.22, 7.67, 18.74], [7.62, 5.27, 18.7], [6.11, 4.57, 19.76], [3.23, 4.67, 19.95], [4.56, 2.11, 19.88], [8.08, 11.99, 19.93], [1.66, 2.39, 19.91], [5.14, 12.14, 19.87], [6.49, 9.55, 20.03], [10.57, 6.72, 20.02], [0.03, -0.02, 19.91], [3.5, 9.74, 19.92], [4.81, 7.1, 19.93], [8.97, 4.28, 19.94], [12.47, 14.15, 19.89], [1.94, 7.45, 19.95], [9.67, 14.33, 19.91], [10.93, 11.7, 19.77], [12.23, 9.16, 19.92], [9.32, 9.36, 19.87], [7.72, 6.92, 19.89], [1.66, 9.38, 22.08], [3.86, 11.01, 22.12], [1.2, 1.2, 22.13], [3.49, 2.71, 22.09], [8.49, 13.6, 22.07], [10.8, 15.09, 22.11], [3.76, 5.58, 22.23], [6.18, 6.66, 22.09], [8.52, 5.52, 22.1], [10.83, 6.71, 22.5], [6.18, 9.6, 22.48], [8.54, 10.79, 22.1], [10.83, 9.56, 22.09], [1.32, 6.6, 22.24], [12.56, 14.69, 1.52], [0.72, 2.27, 1.71], [5.42, 2.3, 1.51], [3.06, 6.43, 1.69], [7.81, 6.43, 1.6], [5.4, 10.58, 1.7], [10.19, 10.57, 1.58], [3.02, 10.57, 3.78], [3.04, 2.31, 3.75], [10.11, 14.71, 3.69], [5.38, 6.43, 3.77], [10.16, 6.43, 3.76], [7.76, 10.59, 3.79], [12.53, 10.6, 3.76], [1.82, 8.6, 5.91], [4.18, 12.68, 5.94], [8.95, 12.67, 5.81], [4.25, 4.41, 5.95], [8.98, 4.49, 5.84], [6.61, 8.46, 5.97], [11.37, 8.59, 5.81], [4.06, 8.64, 8.13], [6.52, 12.7, 7.99], [11.3, 12.71, 8.04], [6.49, 4.35, 7.98], [11.34, 4.46, 8.08], [9.02, 8.62, 8.07], [1.87, 4.42, 7.98], [3.02, 6.57, 10.09], [5.52, 10.81, 10.11], [10.19, 10.46, 10.09], [5.79, 2.4, 10.09], [11.94, 14.92, 10.05], [6.52, 7.39, 9.46], [0.24, 2.71, 10.04], [12.62, 14.04, 12.53], [9.72, 14.34, 12.57], [10.94, 11.71, 12.59], [12.2, 9.07, 12.45], [8.06, 11.9, 12.35], [9.32, 9.29, 12.6], [10.61, 6.68, 12.54], [5.17, 12.15, 12.58], [6.4, 9.47, 12.54], [7.75, 6.9, 12.48], [9.06, 4.27, 12.62], [3.6, 9.75, 12.64], [4.85, 7.06, 12.58], [6.14, 4.49, 12.64], [1.98, 7.39, 12.55], [3.27, 4.77, 12.57], [4.49, 2.15, 12.57], [1.65, 2.35, 12.47], [0.0, -0.03, 12.56], [11.08, 13.37, 13.74], [8.19, 13.57, 13.69], [9.43, 10.98, 13.71], [10.73, 8.36, 13.71], [6.58, 11.18, 13.7], [7.83, 8.56, 13.72], [9.12, 5.97, 13.72], [3.7, 11.42, 13.76], [4.96, 8.76, 13.78], [6.26, 6.18, 13.73], [7.53, 3.57, 13.76], [2.1, 9.02, 13.78], [3.34, 6.42, 13.76], [4.61, 3.8, 13.75], [12.35, 10.75, 13.69], [1.73, 4.02, 13.69], [3.0, 1.42, 13.74], [0.13, 1.63, 13.72], [12.72, 15.74, 13.76], [11.2, 15.03, 14.97], [6.0, 2.87, 14.95], [9.55, 12.64, 14.92], [10.85, 10.03, 14.93], [6.7, 12.85, 14.93], [7.94, 10.25, 14.94], [9.22, 7.64, 14.96], [1.5, 0.69, 14.96], [5.07, 10.46, 14.97], [6.35, 7.85, 14.96], [7.62, 5.25, 14.96], [2.2, 10.69, 14.97], [3.46, 8.07, 14.99], [4.73, 5.47, 14.97], [12.46, 12.42, 14.96], [1.84, 5.68, 14.94], [3.11, 3.08, 14.96], [12.11, 7.43, 14.93], [10.5, 5.04, 14.97], [9.68, 14.31, 16.21], [4.49, 2.13, 16.21], [8.06, 11.92, 16.21], [9.33, 9.31, 16.22], [5.19, 12.14, 16.23], [6.46, 9.52, 16.24], [7.74, 6.93, 16.24], [0.0, -0.02, 16.24], [3.58, 9.75, 16.25], [4.84, 7.15, 16.25], [6.11, 4.54, 16.22], [12.57, 14.1, 16.23], [1.96, 7.36, 16.24], [3.22, 4.75, 16.22], [10.94, 11.7, 16.21], [12.22, 9.1, 16.22], [1.6, 2.37, 16.23], [10.61, 6.71, 16.23], [9.0, 4.32, 16.23], [7.5, 3.6, 17.47], [4.59, 3.82, 17.48], [8.19, 13.6, 17.48], [9.44, 10.98, 17.46], [2.98, 1.42, 17.49], [6.57, 11.2, 17.51], [7.82, 8.6, 17.53], [0.12, 1.66, 17.53], [3.69, 11.43, 17.51], [4.96, 8.82, 17.55], [6.21, 6.21, 17.49], [12.69, 15.79, 17.52], [2.06, 9.04, 17.51], [3.34, 6.42, 17.52], [11.06, 13.39, 17.48], [12.33, 10.77, 17.48], [1.72, 4.04, 17.52], [10.72, 8.38, 17.51], [9.11, 5.99, 17.52], [3.04, 9.15, 1.64], [3.07, 11.93, 1.62], [5.35, 13.31, 1.59], [3.08, 3.71, 1.62], [10.11, 13.3, 1.56], [7.86, 3.7, 1.56], [5.37, 5.05, 1.59], [5.49, 7.83, 1.7], [10.13, 5.07, 1.65], [10.18, 7.83, 1.7], [7.82, 9.17, 1.71], [7.85, 11.92, 1.65], [12.5, 9.17, 1.66], [12.62, 11.95, 1.59], [3.05, 7.84, 3.8], [5.38, 9.18, 3.84], [5.42, 12.0, 3.8], [7.68, 13.33, 3.71], [10.19, 11.99, 3.71], [12.48, 13.33, 3.71], [5.44, 3.69, 3.71], [7.74, 5.04, 3.72], [10.22, 3.68, 3.74], [0.65, 0.88, 3.79], [7.77, 7.81, 3.78], [10.13, 9.22, 3.74], [0.71, 3.7, 3.76], [3.01, 5.04, 3.8], [4.18, 7.21, 5.94], [4.24, 9.96, 5.96], [6.54, 11.26, 5.9], [4.28, 1.69, 5.89], [11.31, 11.32, 5.87], [11.34, 14.05, 5.81], [6.6, 3.0, 5.81], [6.55, 5.7, 5.8], [13.65, 15.45, 5.91], [11.38, 5.76, 5.88], [9.08, 7.29, 5.8], [9.0, 9.91, 5.85], [1.82, 3.0, 5.89], [1.9, 5.84, 5.88], [4.4, 5.96, 8.06], [6.59, 9.87, 8.04], [9.01, 11.25, 7.88], [11.38, 9.92, 7.94], [1.74, 7.19, 8.0], [8.93, 14.05, 7.88], [11.27, 15.43, 7.79], [1.77, 10.07, 8.11], [4.07, 11.33, 8.11], [7.96, 6.36, 7.58], [11.25, 7.15, 7.8], [1.84, 1.75, 8.08], [4.14, 3.01, 8.15], [4.89, 4.88, 10.42], [4.58, 8.55, 10.64], [7.82, 9.54, 10.42], [7.98, 11.97, 9.81], [12.6, 9.46, 9.98], [12.37, 12.0, 10.37], [10.11, 13.04, 10.45], [2.39, 9.39, 10.38], [3.67, 12.71, 10.32], [10.56, 4.89, 10.52], [9.48, 7.74, 10.46], [6.1, 13.29, 10.52], [2.64, 3.74, 10.34], [7.68, 4.81, 10.38]], "top_of_the_easiest_route_A": [[10.78, 3.99, 22.34], [1.28, 3.96, 22.32], [6.07, 3.89, 22.26], [3.9, 8.21, 22.34], [8.49, 8.15, 22.32], [6.21, 12.27, 22.3], [10.92, 12.4, 22.26], [5.99, 2.88, 18.67], [3.14, 3.07, 18.7], [6.67, 12.86, 18.7], [7.94, 10.29, 18.73], [1.49, 0.72, 18.71], [5.06, 10.46, 18.77], [6.32, 7.89, 18.76], [10.49, 5.06, 18.76], [2.17, 10.71, 18.74], [3.45, 8.09, 18.72], [4.68, 5.48, 18.72], [11.15, 15.07, 18.68], [12.44, 12.46, 18.71], [1.85, 5.72, 18.75], [9.55, 12.66, 18.68], [10.83, 10.04, 18.68], [12.1, 7.46, 18.77], [9.22, 7.67, 18.74], [7.62, 5.27, 18.7], [6.11, 4.57, 19.76], [3.23, 4.67, 19.95], [4.56, 2.11, 19.88], [8.08, 11.99, 19.93], [1.66, 2.39, 19.91], [5.14, 12.14, 19.87], [6.49, 9.55, 20.03], [10.57, 6.72, 20.02], [0.03, -0.02, 19.91], [3.5, 9.74, 19.92], [4.81, 7.1, 19.93], [8.97, 4.28, 19.94], [12.47, 14.15, 19.89], [1.94, 7.45, 19.95], [9.67, 14.33, 19.91], [10.93, 11.7, 19.77], [12.23, 9.16, 19.92], [9.32, 9.36, 19.87], [7.72, 6.92, 19.89], [1.66, 9.38, 22.08], [3.86, 11.01, 22.12], [1.2, 1.2, 22.13], [3.49, 2.71, 22.09], [8.49, 13.6, 22.07], [10.8, 15.09, 22.11], [3.76, 5.58, 22.23], [6.18, 6.66, 22.09], [8.52, 5.52, 22.1], [10.83, 6.71, 22.5], [6.18, 9.6, 22.48], [8.54, 10.79, 22.1], [10.83, 9.56, 22.09], [1.32, 6.6, 22.24], [12.57, 14.64, 1.52], [0.72, 2.21, 1.71], [5.43, 2.24, 1.52], [3.06, 6.37, 1.67], [7.81, 6.37, 1.61], [5.4, 10.53, 1.7], [10.19, 10.5, 1.6], [3.08, 10.5, 3.78], [3.11, 2.23, 3.75], [10.2, 14.62, 3.74], [5.49, 6.34, 3.77], [10.22, 6.35, 3.84], [7.86, 10.5, 3.8], [12.6, 10.52, 3.75], [1.92, 8.47, 5.87], [4.27, 12.55, 5.92], [9.04, 12.56, 5.85], [4.3, 4.3, 5.9], [9.06, 4.28, 5.91], [6.64, 8.38, 5.92], [11.42, 8.42, 5.92], [4.37, 8.47, 8.04], [6.67, 12.57, 7.96], [11.5, 12.54, 8.1], [6.66, 4.19, 8.1], [11.44, 4.29, 8.14], [9.12, 8.47, 8.09], [1.95, 4.21, 7.99], [2.29, 6.14, 10.09], [5.63, 10.62, 10.12], [10.38, 10.45, 10.13], [5.62, 2.19, 10.06], [12.74, 14.93, 10.17], [7.58, 6.26, 10.02], [0.56, 1.88, 10.15], [12.53, 14.09, 12.65], [9.66, 14.38, 12.51], [10.93, 11.74, 12.6], [12.19, 9.14, 12.48], [8.07, 11.95, 12.4], [9.34, 9.32, 12.58], [10.57, 6.68, 12.53], [5.11, 12.15, 12.52], [6.43, 9.54, 12.56], [7.72, 7.0, 12.58], [8.97, 4.32, 12.54], [3.55, 9.86, 12.5], [4.81, 7.14, 12.5], [6.17, 4.53, 12.56], [1.96, 7.44, 12.54], [3.22, 4.8, 12.55], [4.42, 2.17, 12.5], [1.6, 2.4, 12.58], [-0.1, 0.02, 12.55], [11.02, 13.4, 13.75], [8.15, 13.62, 13.68], [9.42, 11.01, 13.71], [10.72, 8.38, 13.72], [6.55, 11.23, 13.68], [7.82, 8.63, 13.76], [9.08, 6.01, 13.74], [3.64, 11.48, 13.74], [4.93, 8.83, 13.7], [6.21, 6.23, 13.7], [7.49, 3.61, 13.76], [2.08, 9.07, 13.74], [3.32, 6.46, 13.73], [4.6, 3.83, 13.7], [12.33, 10.79, 13.72], [1.71, 4.07, 13.7], [2.96, 1.43, 13.73], [0.1, 1.67, 13.76], [12.65, 15.79, 13.77], [11.16, 15.07, 14.97], [5.96, 2.89, 14.92], [9.54, 12.67, 14.92], [10.83, 10.06, 14.93], [6.66, 12.88, 14.91], [7.93, 10.29, 14.94], [9.21, 7.69, 14.97], [1.48, 0.72, 14.95], [5.05, 10.5, 14.94], [6.32, 7.89, 14.96], [7.59, 5.29, 14.95], [2.18, 10.72, 14.96], [3.44, 8.12, 14.95], [4.72, 5.5, 14.93], [12.44, 12.45, 14.97], [1.82, 5.71, 14.94], [3.09, 3.11, 14.95], [12.08, 7.46, 14.95], [10.46, 5.07, 14.97], [9.66, 14.33, 16.21], [4.47, 2.15, 16.2], [8.04, 11.94, 16.21], [9.32, 9.33, 16.23], [5.18, 12.16, 16.22], [6.44, 9.55, 16.23], [7.71, 6.95, 16.23], [-0.02, -0.0, 16.24], [3.57, 9.77, 16.23], [4.82, 7.17, 16.22], [6.09, 4.55, 16.2], [12.56, 14.13, 16.23], [1.95, 7.38, 16.23], [3.21, 4.78, 16.22], [10.93, 11.73, 16.21], [12.21, 9.12, 16.22], [1.6, 2.38, 16.23], [10.6, 6.73, 16.24], [8.98, 4.34, 16.23], [7.48, 3.61, 17.47], [4.59, 3.83, 17.47], [8.18, 13.61, 17.47], [9.43, 10.98, 17.47], [2.98, 1.43, 17.49], [6.56, 11.21, 17.51], [7.81, 8.6, 17.52], [0.11, 1.66, 17.53], [3.68, 11.44, 17.5], [4.95, 8.83, 17.54], [6.2, 6.22, 17.48], [12.68, 15.79, 17.52], [2.06, 9.05, 17.5], [3.34, 6.43, 17.51], [11.06, 13.4, 17.48], [12.33, 10.78, 17.48], [1.72, 4.05, 17.52], [10.72, 8.39, 17.51], [9.1, 6.0, 17.52], [3.04, 9.1, 1.62], [3.08, 11.88, 1.62], [5.36, 13.25, 1.6], [3.09, 3.65, 1.62], [10.12, 13.24, 1.58], [7.87, 3.64, 1.58], [5.38, 4.98, 1.6], [5.49, 7.76, 1.69], [10.14, 5.01, 1.69], [10.18, 7.76, 1.72], [7.81, 9.11, 1.71], [7.86, 11.85, 1.64], [12.51, 9.1, 1.68], [12.62, 11.9, 1.59], [3.1, 7.78, 3.74], [5.45, 9.1, 3.8], [5.5, 11.92, 3.79], [7.78, 13.25, 3.72], [10.27, 11.91, 3.73], [12.53, 13.26, 3.72], [5.53, 3.61, 3.73], [7.81, 4.94, 3.77], [10.28, 3.61, 3.76], [0.7, 0.81, 3.81], [7.88, 7.74, 3.8], [10.2, 9.12, 3.8], [0.76, 3.63, 3.8], [3.09, 4.97, 3.76], [4.22, 7.12, 5.82], [4.32, 9.84, 5.9], [6.64, 11.15, 5.9], [4.37, 1.56, 5.86], [11.4, 11.2, 5.88], [11.45, 13.96, 5.9], [6.65, 2.89, 5.88], [6.76, 5.66, 5.92], [13.72, 15.3, 5.95], [11.49, 5.65, 5.94], [8.95, 7.03, 5.96], [9.08, 9.8, 5.9], [1.89, 2.84, 5.9], [1.94, 5.62, 5.84], [2.05, 7.0, 7.82], [4.89, 6.02, 7.79], [6.76, 9.76, 8.03], [9.12, 11.16, 7.97], [11.56, 9.85, 7.98], [9.14, 13.9, 7.99], [11.35, 15.27, 8.08], [2.03, 9.8, 8.1], [4.3, 11.15, 8.05], [8.98, 5.71, 8.04], [11.35, 7.01, 8.04], [2.01, 1.49, 8.1], [4.24, 2.88, 8.01], [5.73, 8.11, 10.34], [7.9, 9.21, 10.34], [7.94, 11.88, 9.91], [12.25, 8.55, 9.99], [12.46, 12.33, 10.52], [10.1, 13.06, 10.38], [7.9, 3.54, 10.31], [3.19, 8.68, 10.31], [3.38, 11.64, 10.36], [9.98, 5.16, 10.35], [9.89, 7.76, 10.38], [5.68, 13.26, 10.28], [2.7, 3.38, 10.39], [4.93, 5.06, 10.27]]}, "notes_on_the_results": {"doubts": ["For Sb in place of Si, with one Si vacancy, at the interface: in r²SCAN and RPBE, the cell without the defect is magnetic, which may be an artefact.", "For Sb in place of Si, with one Si vacancy, at the interface: the final single point at its lowest form is magnetic, which lowers it by 0.15 eV in r²SCAN, and it wasn't relaxed in that state.", "For Sb in place of Si, with one Si vacancy, at the interface: the final single point at its highest point along [110] is magnetic, which lowers it by 0.16 eV in r²SCAN, and it wasn't relaxed in that state.", "For Sb in place of Si, with one Si vacancy, at the interface: the final single point at its highest point along the normal to [110] is magnetic, which lowers it by 0.16 eV in r²SCAN, and it wasn't relaxed in that state.", "At the interface a lone Si vacancy's lowest form has antisites in r²SCAN. Those weren't sought systematically beside the guest, so the pair may be only metastable, and its values don't compare with that vacancy's."]}, "run_times": ["search for forms and paths on the learned potential PET-MAD, 2 runs (258 atoms): 108 to 12,448 s each on 16 vCPUs (AMD EPYC 9755).", "r²SCAN relaxations of forms, paths and saddles in the DFT code, 24 runs (258 atoms): 40 to 307 s each on one H100.", "force constants on the learned potential PET-MAD, from which DFT's optimiser starts, 19 runs (258 atoms): 129 to 988 s each on 8 vCPUs (AMD EPYC 9755).", "search for forms and paths on the learned potential PET-MAD, 17 runs (95 to 258 atoms): 2 to 3,890 s each on 8 vCPUs (AMD EPYC 9755, Intel Xeon).", "r²SCAN single point, with a search for lower electronic states, in the DFT code, 9 runs (258 atoms): 136 to 203 s each on one H100.", "PBEsol stresses of the perfect crystal, for its lattice, in the DFT code (6 atoms): 76 s on 16 vCPUs (AMD EPYC).", "PBEsol single point, with a search for lower electronic states, in the DFT code, 3 runs (258 atoms): 125 to 159 s each on one H100.", "RPBE stresses of the perfect crystal, for its lattice, in the DFT code (6 atoms): 59 s on 16 vCPUs (AMD EPYC).", "RPBE single point, with a search for lower electronic states, in the DFT code, 3 runs (258 atoms): 87 to 119 s each on one H100.", "r²SCAN single point, with a search for lower electronic states, in the DFT code (259 atoms): 137 s on one H200.", "PBEsol single point, with a search for lower electronic states, in the DFT code (259 atoms): 158 s on one H200.", "RPBE single point, with a search for lower electronic states, in the DFT code (259 atoms): 99 s on one H200.", "r²SCAN relaxations of forms, paths and saddles in the DFT code, 13 runs (95 atoms): 176 to 897 s each on 8 vCPUs (AMD EPYC 9755).", "r²SCAN single point, with a search for lower electronic states, in the DFT code, 7 runs (95 to 96 atoms): 461 to 691 s each on 8 vCPUs (AMD EPYC, AMD EPYC 9755).", "PBEsol single point, with a search for lower electronic states, in the DFT code, 3 runs (95 to 96 atoms): 241 to 375 s each on 8 vCPUs (AMD EPYC, AMD EPYC 9755).", "RPBE single point, with a search for lower electronic states, in the DFT code, 3 runs (95 to 96 atoms): 206 to 306 s each on 8 vCPUs (AMD EPYC, AMD EPYC 9755)."]}